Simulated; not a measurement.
{"formula": "Cs3Ge2Br9", "space_group": "P3m1", "property": "spin–orbit splittings at the band edges", "method": {"name": "r²SCAN with spin–orbit coupling", "program": "dft", "known_error": "In our tests on 11 semiconductors with no atom heavier than tellurium, r²SCAN's split-off energies were typically 5% under the measured ones (in Carrier and Wei, arXiv:cond-mat/0403409), while its gaps are usually too narrow, and its spin splittings have had only one test against measurement (Sakano et al., arXiv:1205.3005)."}, "notes": ["The bands, and so the gap, were made self-consistent with spin–orbit coupling, with no atom moved."], "caution": "The crystal's structure or ground state is in some doubt; see the notes after the results.", "values": {"r²SCAN_gap_without_the_coupling_eV": 0.81, "r²SCAN_gap_with_the_coupling_eV": 0.81, "valence_top_at": "H", "conduction_bottom_at": "A", "valence_spin_splitting_meV": 4, "conduction_spin_splitting_meV": 0, "conduction_spin_splitting_coefficient_α_eV_Å": "under 0.05"}, "structure": {"cell": {"a": 7.578, "c": 9.405}, "sites": [["Cs", "1a", 0, 0, 0], ["Cs", "1b", "1/3", "2/3", 0.3316], ["Cs", "1c", "2/3", "1/3", 0.6627], ["Ge", "1a", 0, 0, 0.4633], ["Ge", "1b", "1/3", "2/3", 0.8417], ["Br", "3d", 0.1765, 0.8235, 0.6826], ["Br", "3d", 0.4901, 0.5099, 0.9903], ["Br", "3d", 0.8366, 0.1634, 0.3287]], "relaxed_in": "r²SCAN+rVV10", "starting_structure": "a guess, made by putting other elements into another crystal's structure, and relaxing or resizing it with learned potentials"}, "ground_state": {"method": "r²SCAN+rVV10", "program": "dft", "energy_above_hull_meV_per_atom": 0, "magnetic_order": "none"}, "notes_on_the_results": {"notes": ["Without the coupling, neither edge is a threefold level that lies clear of the other bands, so no split-off energy is given.", "Spins at the valence edge: the band's two branches lie 3.8 meV apart. The edge is a valley away from the k-points at which time reversal makes them meet, so it has no linear coefficient. Of such points the band comes nearest to the edge at L, 88 meV lower, near which its branches part by 2αk, with α of 0.08 eV Å roughly along [3 1 −1] and next to nothing across it.", "Spins at the conduction edge: the band's two branches lie within 1 meV of each other. Near A they have no splitting that is linear in k, or one with a coefficient under 0.05 eV Å. The fit gives about 0.007, which is too small to be resolved here.", "The remaining notes are on the crystal's structure and ground state.", "At its size, the gap in r²SCAN+rVV10 is typically 20 to 40% too narrow, by our tests, and can be under half the real one."]}, "run_times": {"this_property": ["r²SCAN single point, 2 runs (14 atoms): 10 s (18 k-points) and 23 s (100 k-points) on 4 vCPUs (Intel Xeon).", "r²SCAN single point with band energies (14 atoms, 4×4×4 k-mesh, bands at 39 k-points): 23 s on 16 vCPUs (Intel Xeon).", "r²SCAN single point with band energies (14 atoms, 4×4×4 k-mesh, bands at 12 k-points): 29 s on 4 vCPUs (Intel Xeon).", "r²SCAN+SOC single point with band energies (14 atoms, 36 k-points, with a search for the band edges over many further k-points): 78 s on 16 vCPUs (Intel Xeon).", "Together these used 31 vCPU-minutes."]}}